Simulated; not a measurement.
{"material": "amorphous SrTiO₃ on 4H-SiC", "family": "amorphous insulators on GaN and silicon carbide", "design": {"channel": "4H-SiC", "host": "Sr", "guest": "Ti", "share": 0.5, "nitrogen": 0}, "what": "one cell of amorphous SrTiO₃", "formula": "Sr21Ti21O63", "method": "Quenched from the melt with the learned potential PET-MAD, which also gave the vibrations, and relaxed with its cell in r²SCAN (our DFT code). The gap with vibrations is from one snapshot, so its difference from the gap at rest is noisy. A gap is at Γ. It passes over one filled level for every 20 anions, and up to as many empty ones that are spread over fewer than ten atoms. The optical permittivity is from r²SCAN in VASP.", "check_against_measurements": {"summary": "Barriers for holes were compared with 18 photoemission values from three groups, mostly of simple oxides on GaN. A change of insulator within one group's values was 0.63 eV off, against 1.03 eV for predicting no change, but among the metal oxides alone it was hardly better than predicting no change. Barriers for electrons failed the same check (1.6 eV off, no better than no change), and oxynitrides, the interface's own dipole and the other properties are unchecked.", "properties": {"barrier for holes": {"bar": "missed, with an error in a change of 0.63 eV, where 0.5 was allowed and predicting no change gives 1.03", "least_change_taken_as_resolved": "0.65 eV"}}, "failed": {"barrier for electrons": "an error in a change of 1.63 eV, against a bar of 0.50 and 1.60 for predicting no change"}}, "known_limit": "Against 12 measured cases on GaN and SiC, ten of this method's conduction edges were within about 0.8 eV, as often high as low. MgO's was about 3 eV too low, and that of an oxide of Al and Ti 1.5 eV too high. So a change in the barrier for electrons between insulators was no better than predicting none.", "caveats": ["By our own rule, a cell is partly crystallised if its cations' strongest Bragg peak is over half a perfect crystal's. Glassy ones have 0.15 to 0.4 of it, and some lie between.", "The hybrid's gaps of these glasses can miss those of real films by about 2 eV either way. Silica's is 9.9 eV against a measured 8.9 (Afanas'ev and Stesmans, 2000), and MgO's barriers on GaN are 2.3 eV for holes and 0.1 for electrons, against a measured 1.2 and 2.8 (Supardan and colleagues, 2019)."], "quench_ps": 13.8, "partly_crystallised": false, "density_g_cm3": 4.022, "optical_permittivity_zz": 3.637, "gap_ev": {"r2scan": 3.985, "hse06": 5.167, "dielectric_dependent_pbe0": 6.186, "dielectric_dependent_pbe0_with_vibrations": 5.863}, "cations": {"Sr": {"anions_around": 6.571, "median_bond_angstrom": 2.559}, "Ti": {"anions_around": 5.095, "median_bond_angstrom": 1.911}}, "largest_force_left_ev_angstrom": 0.061, "structure_from_learned_potential": {"lattice_angstrom": [[11.715, 0.0, 0.0], [0.0, 11.715, 0.0], [0.0, 0.0, 11.715]], "sites_fractional": [["O", 0.791, 0.731, 0.8455], ["Ti", 0.6283, 0.3034, 0.7076], ["O", 0.5273, 0.3544, 0.604], ["O", 0.9811, 0.3334, 0.0828], ["O", 0.3766, 0.0618, 0.5465], ["O", 0.8895, 0.9744, 0.8708], ["Sr", 0.6874, 0.5648, 0.2428], ["Sr", 0.2026, 0.5673, 0.176], ["Ti", 0.6053, 0.8156, 0.0616], ["Sr", 0.1405, 0.9463, 0.8505], ["Sr", 0.4376, 0.459, 0.9228], ["Sr", 0.7239, 0.5221, 0.9154], ["Sr", 0.4163, 0.6884, 0.638], ["O", 0.0093, 0.8069, 0.7634], ["O", 0.2409, 0.9642, 0.0409], ["O", 0.1459, 0.1189, 0.4465], ["Sr", 0.7845, 0.2339, 0.4022], ["O", 0.4139, 0.2422, 0.9869], ["O", 0.2039, 0.1659, 0.8966], ["Ti", 0.3069, 0.1302, 0.0], ["O", 0.6192, 0.3724, 0.3469], ["O", 0.4889, 0.4246, 0.1365], ["Ti", 0.3333, 0.3341, 0.1456], ["Sr", 0.0885, 0.2465, 0.2618], ["O", 0.2671, 0.3949, 0.2682], ["O", 0.4378, 0.8043, 0.0206], ["O", 0.1587, 0.8881, 0.5321], ["O", 0.6104, 0.8651, 0.9094], ["O", 0.8318, 0.882, 0.2939], ["Ti", 0.5638, 0.3146, 0.2169], ["Ti", 0.0609, 0.2104, 0.5683], ["Sr", 0.4047, 0.4154, 0.427], ["O", 0.6416, 0.057, 0.3474], ["Ti", 0.6802, 0.9202, 0.2919], ["O", 0.2216, 0.3154, 0.5772], ["O", 0.8887, 0.6357, 0.2107], ["O", 0.0535, 0.0389, 0.2178], ["O", 0.4363, 0.2456, 0.2658], ["Sr", 0.9097, 0.7251, 0.0244], ["O", 0.6488, 0.8574, 0.4471], ["Ti", 0.3633, 0.907, 0.1177], ["O", 0.445, 0.0306, 0.1214], ["Ti", 0.9276, 0.4153, 0.6924], ["Ti", 0.4729, 0.7235, 0.3548], ["O", 0.0239, 0.628, 0.4076], ["Ti", 0.7547, 0.7767, 0.5251], ["O", 0.3025, 0.4173, 0.7756], ["Sr", 0.2125, 0.7466, 0.3996], ["O", 0.8688, 0.1918, 0.2197], ["O", 0.4047, 0.8041, 0.4636], ["Sr", 0.5735, 0.9944, 0.5917], ["O", 0.158, 0.0944, 0.6686], ["O", 0.5184, 0.8478, 0.7201], ["Ti", 0.9169, 0.7245, 0.3365], ["O", 0.0539, 0.8101, 0.2758], ["O", 0.7746, 0.6698, 0.4047], ["O", 0.3555, 0.6621, 0.2789], ["O", 0.0305, 0.5585, 0.0412], ["O", 0.2597, 0.5726, 0.5635], ["O", 0.5304, 0.5978, 0.4244], ["Sr", 0.8809, 0.0172, 0.0878], ["O", 0.7752, 0.3362, 0.6501], ["O", 0.0797, 0.491, 0.7129], ["O", 0.7916, 0.4401, 0.103], ["O", 0.6284, 0.1489, 0.7298], ["O", 0.7599, 0.8879, 0.667], ["Sr", 0.1047, 0.3747, 0.9129], ["Ti", 0.4339, 0.8756, 0.8594], ["Sr", 0.0476, 0.6795, 0.6147], ["Ti", 0.6415, 0.7537, 0.7764], ["O", 0.2757, 0.8975, 0.2486], ["O", 0.3099, 0.8105, 0.8063], ["Sr", 0.8489, 0.1457, 0.7586], ["Ti", 0.9487, 0.4783, 0.1414], ["O", 0.2688, 0.4326, 0.0408], ["Sr", 0.6922, 0.4997, 0.5212], ["O", 0.5587, 0.6373, 0.8241], ["Sr", 0.3378, 0.2077, 0.7261], ["O", 0.6906, 0.9355, 0.12], ["O", 0.6832, 0.6875, 0.065], ["O", 0.9089, 0.8038, 0.5036], ["Sr", 0.9852, 0.9757, 0.4165], ["Ti", 0.8216, 0.2732, 0.0957], ["O", 0.9305, 0.1289, 0.5487], ["Sr", 0.4186, 0.058, 0.3326], ["O", 0.6776, 0.6825, 0.6302], ["O", 0.0079, 0.2755, 0.7089], ["O", 0.6066, 0.3656, 0.846], ["O", 0.0368, 0.8766, 0.0466], ["O", 0.8902, 0.45, 0.8307], ["O", 0.8299, 0.4382, 0.3622], ["Ti", 0.9635, 0.4712, 0.417], ["O", 0.5525, 0.8162, 0.2381], ["O", 0.0399, 0.4575, 0.2677], ["O", 0.6621, 0.2373, 0.1264], ["Ti", 0.8678, 0.8557, 0.7803], ["Ti", 0.2236, 0.026, 0.5473], ["Sr", 0.5924, 0.1251, 0.963], ["O", 0.4034, 0.0264, 0.8762], ["O", 0.0116, 0.3273, 0.4658], ["O", 0.9059, 0.5179, 0.5701], ["Ti", 0.217, 0.4497, 0.6523], ["O", 0.2457, 0.1994, 0.131], ["O", 0.8173, 0.1856, 0.9707], ["Ti", 0.1202, 0.9157, 0.1707]]}, "structure_after_r2scan": {"lattice_angstrom": [[11.913, -0.136, -0.011], [-0.136, 11.723, 0.253], [-0.011, 0.253, 11.398]], "sites_fractional": [["O", 0.7745, 0.7249, 0.8337], ["Ti", 0.6321, 0.2954, 0.7029], ["O", 0.5369, 0.359, 0.5997], ["O", 0.9904, 0.3412, 0.0877], ["O", 0.3589, 0.0453, 0.5627], ["O", 0.8594, 0.963, 0.8754], ["Sr", 0.6991, 0.5712, 0.2319], ["Sr", 0.2235, 0.571, 0.1558], ["Ti", 0.6069, 0.8313, 0.0567], ["Sr", 0.1366, 0.9384, 0.8667], ["Sr", 0.4424, 0.4435, 0.9082], ["Sr", 0.726, 0.5148, 0.9058], ["Sr", 0.354, 0.7188, 0.6547], ["O", 0.9901, 0.805, 0.7777], ["O", 0.2486, 0.9398, 0.0547], ["O", 0.1444, 0.093, 0.4539], ["Sr", 0.7845, 0.2363, 0.4094], ["O", 0.4176, 0.2358, 0.0031], ["O", 0.2109, 0.1478, 0.9187], ["Ti", 0.3177, 0.116, 0.0244], ["O", 0.6313, 0.381, 0.3442], ["O", 0.4969, 0.428, 0.1279], ["Ti", 0.3435, 0.3333, 0.1489], ["Sr", 0.0865, 0.2533, 0.2602], ["O", 0.2814, 0.4038, 0.2677], ["O", 0.4429, 0.8162, 0.0227], ["O", 0.1802, 0.8452, 0.5709], ["O", 0.6082, 0.8642, 0.8947], ["O", 0.8142, 0.9031, 0.2867], ["Ti", 0.5726, 0.3208, 0.2163], ["Ti", 0.064, 0.1979, 0.5778], ["Sr", 0.4199, 0.4245, 0.4273], ["O", 0.651, 0.0685, 0.3665], ["Ti", 0.6698, 0.9437, 0.2847], ["O", 0.2172, 0.2932, 0.5756], ["O", 0.9031, 0.6411, 0.2056], ["O", 0.0567, 0.0499, 0.2085], ["O", 0.4466, 0.2541, 0.2755], ["Sr", 0.9146, 0.7277, 0.0052], ["O", 0.6298, 0.8453, 0.4285], ["Ti", 0.3669, 0.8851, 0.1536], ["O", 0.4275, 0.0257, 0.1481], ["Ti", 0.9316, 0.4063, 0.6881], ["Ti", 0.4833, 0.7387, 0.3504], ["O", 0.0285, 0.6285, 0.4148], ["Ti", 0.7478, 0.7812, 0.5109], ["O", 0.296, 0.395, 0.7737], ["Sr", 0.2138, 0.7425, 0.3946], ["O", 0.8745, 0.1931, 0.2265], ["O", 0.4044, 0.7931, 0.4654], ["Sr", 0.5661, 0.9912, 0.5731], ["O", 0.1481, 0.0746, 0.6837], ["O", 0.5048, 0.8396, 0.714], ["Ti", 0.927, 0.7221, 0.3409], ["O", 0.0459, 0.8247, 0.2892], ["O", 0.7776, 0.6714, 0.3985], ["O", 0.3595, 0.718, 0.2434], ["O", 0.0445, 0.5668, 0.0345], ["O", 0.2826, 0.5482, 0.5503], ["O", 0.5365, 0.5999, 0.3836], ["Sr", 0.8781, 0.0168, 0.0891], ["O", 0.7792, 0.3283, 0.6473], ["O", 0.0866, 0.4817, 0.6975], ["O", 0.807, 0.4496, 0.0936], ["O", 0.6263, 0.1412, 0.7203], ["O", 0.7561, 0.8958, 0.6443], ["Sr", 0.1114, 0.3656, 0.911], ["Ti", 0.4357, 0.8845, 0.8658], ["Sr", 0.0283, 0.6797, 0.6262], ["Ti", 0.6237, 0.7447, 0.7676], ["O", 0.2577, 0.913, 0.2731], ["O", 0.3033, 0.8266, 0.8218], ["Sr", 0.8425, 0.1373, 0.7565], ["Ti", 0.9609, 0.4898, 0.1409], ["O", 0.2761, 0.4256, 0.0339], ["Sr", 0.6972, 0.5037, 0.5153], ["O", 0.5515, 0.6231, 0.8247], ["Sr", 0.3303, 0.1864, 0.7377], ["O", 0.6759, 0.9671, 0.1067], ["O", 0.6933, 0.7114, 0.0688], ["O", 0.9069, 0.8047, 0.497], ["Sr", 0.9645, 0.9867, 0.4032], ["Ti", 0.8328, 0.2797, 0.0974], ["O", 0.9319, 0.1226, 0.554], ["Sr", 0.3457, 0.0899, 0.3362], ["O", 0.6776, 0.6832, 0.6202], ["O", 0.0096, 0.2643, 0.7167], ["O", 0.6133, 0.3478, 0.8481], ["O", 0.032, 0.8814, 0.0496], ["O", 0.8958, 0.4557, 0.8226], ["O", 0.8451, 0.4379, 0.3498], ["Ti", 0.9731, 0.4664, 0.4154], ["O", 0.5442, 0.8399, 0.2257], ["O", 0.0573, 0.4687, 0.2683], ["O", 0.6732, 0.2495, 0.1273], ["Ti", 0.8492, 0.8552, 0.7722], ["Ti", 0.2131, 0.9989, 0.5669], ["Sr", 0.5996, 0.135, 0.9669], ["O", 0.4163, 0.035, 0.8853], ["O", 0.0148, 0.3207, 0.4685], ["O", 0.9049, 0.5115, 0.5656], ["Ti", 0.2201, 0.4322, 0.6414], ["O", 0.2574, 0.1927, 0.1564], ["O", 0.8286, 0.1934, 0.9713], ["Ti", 0.1204, 0.9244, 0.1728]]}, "run_times": ["r²SCAN and HSE06 on the channel's crystal in our DFT code (8 atoms): 8 s on 16 vCPUs (Intel Xeon).", "melt, quench and vibrations of the glass with PET-MAD, 6 runs (105 atoms): 3,037 to 3,179 s each on 4 vCPUs (AMD EPYC).", "r²SCAN relaxation of the glass in our DFT code, 6 runs (105 atoms): 158 to 1,038 s each on 16 vCPUs (AMD EPYC, Intel Xeon).", "levels of the glass in our DFT code, once with HSE06 and twice with dielectric-dependent PBE0, 6 runs (105 atoms): 430 to 1,844 s each on 16 vCPUs (AMD EPYC, Intel Xeon).", "melt and quench of the insulator on the channel with PET-MAD, 10 runs (275 atoms): 987 to 1,497 s each on 16 vCPUs (AMD EPYC).", "r²SCAN relaxation of the stack in our DFT code, 10 runs (371 atoms): 227 to 561 s each on 16 vCPUs (AMD EPYC, Intel Xeon)."]}